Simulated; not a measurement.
{"formula": "CeRhAl", "space_group": "Pnma", "property": "electric field gradients and quadrupole couplings", "method": {"name": "r²SCAN", "program": "dft", "known_error": "These runs use the DFT code's usual PAW data, as the ground state did."}, "notes": ["The gradients are for atoms at rest. Vzz is the tensor's principal value of largest size. A coupling is the size of eQVzz/h, for the isotope's tabulated quadrupole moment Q (Stone, IAEA, INDC(NDS)-0833, 2021). A site's number counts its element's sites in the structure's order.", "Spin–orbit coupling is left out, which can move the gradients at and beside Ce. In our tests it moved some heavy elements' by next to nothing, and Bi's in Bi₂Se₃ by over half.", "The gradients are those of the magnetic state, whose order, uneven filling of the orbitals or slight distortion can give a site a gradient or an asymmetry that the structure's symmetry forbids. Where it makes a site's atoms differ, the largest is given. An NQR line leaves out the hyperfine field of that order, which would split it.", "The remaining notes are on the crystal's structure and ground state.", "r²SCAN leaves the 4f electron of trivalent Ce at the Fermi level, which can make an insulator a metal. A partly filled 4f shell has several states in r²SCAN, and a calculation can end in one that is up to 0.1 eV per atom above the lowest.", "r²SCAN can give a metal moments that are too large, or that the real one lacks, and can choose the wrong order."], "caution": "Some of these results are doubtful; see the notes after them.", "values": {"sites": {"Ce1": {"Vzz_1e21_V_per_m2": null}, "Ce2": {"Vzz_1e21_V_per_m2": null}, "Rh1": {"Vzz_1e21_V_per_m2": 23.8, "asymmetry": 0.07}, "Rh2": {"Vzz_1e21_V_per_m2": 16.6, "asymmetry": 0.2}, "Al1": {"Vzz_1e21_V_per_m2": -0.44, "asymmetry": 0.86, "Vzz_axis": "along a", "isotope": "27Al", "quadrupole_coupling_size_MHz": 1.56, "highest_NQR_line_MHz": 0.422}, "Al2": {"Vzz_1e21_V_per_m2": 1.2, "asymmetry": 0.82, "Vzz_axis": "at 83° to its shortest bond (to Rh)", "isotope": "27Al", "quadrupole_coupling_size_MHz": 4.24, "highest_NQR_line_MHz": 1.15}}}, "structure": {"cell": {"a": 7.108, "b": 4.236, "c": 15.767}, "sites": [["Ce", "4c", 0.026, 0.25, 0.2201], ["Ce", "4c", 0.1536, 0.25, 0.4403], ["Rh", "4c", 0.2114, 0.25, 0.0777], ["Rh", "4c", 0.2664, 0.25, 0.8174], ["Al", "4c", 0.0069, 0.25, 0.9392], ["Al", "4c", 0.1481, 0.25, 0.6499]], "relaxed_in": "r²SCAN", "starting_structure": "a calculated one from the Materials Project"}, "ground_state": {"method": "r²SCAN", "program": "dft", "energy_above_hull_meV_per_atom": 0, "magnetic_order": "ferromagnetic", "kind_of_order_is_decided_in_this_method": false}, "notes_on_the_results": {"notes": ["In 10²¹ V/m², Vzz comes out as −16.8 (asymmetry 0.23) at Ce1 and +12.1 (asymmetry 0.08) at Ce2. That isn't given as a value, since the f shell may be partly filled, and this calculation can't be relied on for which of its orbitals are filled.", "By Löwdin's projections in the DFT code, Al1's p orbital along the axis of Vzz holds 0.74 electrons, and the two across it 0.72 each on average; Al2's p orbital along the axis of Vzz holds 0.71 electrons, and the two across it 0.75 each on average. These counts move charge from anions to cations, so they compare only between sites with like neighbours, and to about 0.03 electron. In our tests an imbalance of under 0.2 electron followed the gradient poorly.", "At Rh1 and Rh2, a coarser mesh of k-points may change the gradient by up to a quarter, or by 0.04 × 10²¹ V/m² where it is small.", "Where the asymmetry is near 1, Vzz's sign and axis say little.", "The remaining notes are on the crystal's structure and ground state.", "The magnetic order is undecided, since the lowest states are too close to rank with confidence."]}, "run_times": {"this_property": ["r²SCAN single point with electric field gradients (24 atoms, 396 k-points, spin-polarised): 7.2 min on 16 vCPUs (Intel Xeon).", "r²SCAN single point with electric field gradients on a coarser k-mesh as a check (24 atoms, 216 k-points, spin-polarised): 4.8 min on 16 vCPUs (Intel Xeon).", "r²SCAN single point, with its SCF unconverged (24 atoms, 216 k-points, spin-polarised): 9.1 min on 16 vCPUs (AMD EPYC).", "r²SCAN single point (24 atoms, 216 k-points, spin-polarised): 24 min on 32 vCPUs (AMD EPYC).", "Together these used 18 vCPU-hours."]}}